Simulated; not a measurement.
{"series": "RuO(EtCp)* → Ru(EtCp)* + O* (EtCp is ethylcyclopentadienyl, C7H9), on the clean faces of conductors", "what_changes": "the face", "about": "These values are gathered from the members' own records, and the series may have further members that aren't given here. A pair of members is compared in the methods that have both. The methods disagree on it if two put it in opposite orders, each by more than any stated margin, and it's otherwise too close to tell if one is within that margin. Signs are counted likewise. A percentage is null where the mean size is within the margin. Agreement between methods doesn't show that they're right.", "quantities": [{"quantity": "the reaction's energy, in eV", "methods_and_checks": ["Plane-wave PAW DFT. rev-vdW-DF2 made the structures and vibrations, from starts that learned potentials proposed, and r²SCAN+rVV10, optB88-vdW and RPBE are single points on those structures. optB88-vdW is close kin to rev-vdW-DF2, so their agreement shows little, and RPBE has no dispersion, so it binds large fragments too weakly. A star marks what is adsorbed. Each fragment is alone in its cell on a clean face, where a film that grows is crowded and rough. Energies are electronic, with no zero-point energy unless they say so. Against 9 binding energies of H, O and small molecules on Ru, Rh and Ir, derived from measurements, the mean absolute error was 0.33 eV (29% of the mean size) in rev-vdW-DF2, 0.49 (43%) in r²SCAN+rVV10, 0.33 (29%) in optB88-vdW and 0.29 (25%) in RPBE. In rev-vdW-DF2, all of them were too strong. RPBE's error is mostly that of NH₃ and two alkanes, which it binds too weakly or not at all. In rev-vdW-DF2, 7 differences between them of over 0.2 eV (0.61 on average) were 25% off, and 100% had the right sign. So rev-vdW-DF2 missed our pass mark (0.2 eV and 25%, with differences under 50% off and 85% right in sign). Trends between faces are barely tested. No measured case had a halogen, a precursor or a large ligand, or was on Mo or a compound. In all 26 whole reactions that were checked against tabulated enthalpies (of metal halides, carbonyls and RuO₄), all four methods put the way from the gaseous precursor to the film too far uphill, by a mean 1.6 to 1.9 eV a molecule (47% to 57% of the mean size). Their spread doesn't show this error, and how it's shared among the steps is unknown."], "members": [{"member": "Ru(0001)", "rev-vdW-DF2": -0.62, "r²SCAN+rVV10": -0.72, "optB88-vdW": -0.61, "RPBE": -0.66}, {"member": "Ru(10-11)", "rev-vdW-DF2": -0.52, "r²SCAN+rVV10": -0.53, "optB88-vdW": -0.52, "RPBE": -0.54}, {"member": "Ru(10-15)", "note": "RuO(EtCp)* has a ring that lies on the slab, and holds its Ru by only one carbon, so it's well on the way to splitting. Ru(EtCp)* has a ring that lies on the slab, and holds its Ru by only one carbon, so it's well on the way to splitting.", "rev-vdW-DF2": -0.81, "r²SCAN+rVV10": -0.88, "optB88-vdW": -0.93, "RPBE": -1.06}], "agreement": {"margin": 0.05, "all methods but RPBE": {"on_each_member's_sign": {"agree": 3, "disagree": 0}, "on_each_pair's_order": {"agree": 3, "disagree": 0}}, "all methods": {"on_each_member's_sign": {"agree": 3, "disagree": 0}, "on_each_pair's_order": {"agree": 3, "disagree": 0}}, "r²SCAN+rVV10 against rev-vdW-DF2": {"on_each_member's_sign": {"agree": 3, "disagree": 0}, "on_each_pair's_order": {"agree": 3, "disagree": 0}, "mean_difference": -0.06, "mean_absolute_difference_as_percent_of_the_mean_size": 9.2, "mean_absolute_difference_in_changes_between_members_as_percent_of_their_mean_size": 31.0}, "optB88-vdW against rev-vdW-DF2": {"on_each_member's_sign": {"agree": 3, "disagree": 0}, "on_each_pair's_order": {"agree": 3, "disagree": 0}, "mean_difference": -0.0367, "mean_absolute_difference_as_percent_of_the_mean_size": 6.7, "mean_absolute_difference_in_changes_between_members_as_percent_of_their_mean_size": 44.8}, "RPBE against rev-vdW-DF2": {"on_each_member's_sign": {"agree": 3, "disagree": 0}, "on_each_pair's_order": {"agree": 3, "disagree": 0}, "mean_difference": -0.103, "mean_absolute_difference_as_percent_of_the_mean_size": 15.9, "mean_absolute_difference_in_changes_between_members_as_percent_of_their_mean_size": 79.3}}}, {"quantity": "the barrier, as the rise from the reactants to the highest of them, the top and the products, in eV", "methods_and_checks": ["Plane-wave PAW DFT. rev-vdW-DF2 made the structures and vibrations, from starts that learned potentials proposed, and r²SCAN+rVV10, optB88-vdW and RPBE are single points on those structures. optB88-vdW is close kin to rev-vdW-DF2, so their agreement shows little, and RPBE has no dispersion, so it binds large fragments too weakly. A star marks what is adsorbed. Each fragment is alone in its cell on a clean face, where a film that grows is crowded and rough. Energies are electronic, with no zero-point energy unless they say so. Against 15 barriers of small molecules on Ru, Rh, Ir and NiAl, derived from measurements (three are those of functionals that match molecular beams, one of them RPBE), the mean absolute error was 0.41 eV (46% of the mean size) in rev-vdW-DF2, 0.50 (55%) in r²SCAN+rVV10, 0.35 (39%) in optB88-vdW and 0.16 (18%) in RPBE. On average rev-vdW-DF2 put the 7 from the gas 0.56 eV (77%) too low, the 5 splittings on the surface 0.29 eV (31%) too low and the 3 recombinations 0.28 eV (22%) too high. In rev-vdW-DF2, 29 differences between them of over 0.2 eV (0.87 on average) were 58% off, and 86% had the right sign. So rev-vdW-DF2 missed our pass mark (0.2 eV and 25%, with differences under 50% off and 85% right in sign). RPBE met it. Trends between faces are barely tested. No measured case had a halogen, a precursor or a large ligand, or was on Mo or a silicide. In all 26 whole reactions that were checked against tabulated enthalpies (of metal halides, carbonyls and RuO₄), all four methods put the way from the gaseous precursor to the film too far uphill, by a mean 1.6 to 1.9 eV a molecule (47% to 57% of the mean size). Their spread doesn't show this error, and how it's shared among the steps is unknown."], "members": [{"member": "Ru(0001)", "rev-vdW-DF2": 0.16, "r²SCAN+rVV10": 0.12, "optB88-vdW": 0.17, "RPBE": 0.11}, {"member": "Ru(10-11)", "rev-vdW-DF2": 0.16, "r²SCAN+rVV10": 0.2, "optB88-vdW": 0.16, "RPBE": 0.13}, {"member": "Ru(10-15)", "note": "RuO(EtCp)* has a ring that lies on the slab, and holds its Ru by only one carbon, so it's well on the way to splitting. Ru(EtCp)* has a ring that lies on the slab, and holds its Ru by only one carbon, so it's well on the way to splitting.", "r²SCAN+rVV10": 0.6, "optB88-vdW": 0.3, "RPBE": 0.26}]}]}